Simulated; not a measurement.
{"formula": "AcMnO2S", "space_group": "Cmcm", "property": "altermagnetism and spin splitting", "method": {"name": "r²SCAN", "program": "dft", "known_error": "Its classing of a given order agreed with a second analysis for all 137 antiferromagnets in our tests, so it is as sure as the calculated order and structure."}, "notes": ["The values leave out spin–orbit coupling.", "The remaining notes are on the crystal's structure and ground state.", "r²SCAN can choose the wrong magnetic order, or give one to a crystal that really has none."], "caution": "The crystal's structure or ground state is in some doubt; see the notes after the results.", "structure": {"cell": {"a": 5.739, "b": 11.878, "c": 5.395}, "sites": [["Mn", "4c", 0, 0.003, 0.25], ["Ac", "4c", 0, 0.6388, 0.25], ["O", "8e", 0.2304, 0, 0], ["S", "4c", 0, 0.2317, 0.25]], "relaxed_in": "r²SCAN", "starting_structure": "a calculated one from the Alexandria database"}, "values": {"is_altermagnet": false, "largest_spin_moment_within_a_sphere_μB": 3.08}, "ground_state": {"method": "r²SCAN", "program": "dft", "energy_above_hull_meV_per_atom": 11, "magnetic_order": "antiferromagnetic"}, "notes_on_the_results": {"notes": ["In the calculated order, spins are opposed in all of the Mn–Mn pairs at 2.70 Å. The real crystal's pattern can be another.", "It isn't an altermagnet, since a translation takes one spin's atoms to the other's, which makes the two spins' bands the same at every k-point. None of the orders that were searched is one.", "The remaining notes are on the crystal's structure and ground state.", "Without a U, the gap in r²SCAN of a compound with moments on an open d shell can be several times too narrow."]}}